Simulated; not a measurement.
{"formula": "La4Zn3Bi8", "space_group": "I-42m", "property": "Bader charges", "method": {"name": "r²SCAN+rVV10, with Bader's analysis of the density", "program": "our DFT code", "known_error": "In our tests on over 100 crystals, our DFT code's and VASP's mean charges of an element differed by 0.01 e in the median, and by about 0.3 e at most, in perchlorates, where our DFT code's match a calculation with all the electrons."}, "notes": ["Sites are numbered by element in the order of the structure's list, and are given only where an element's atoms differ by 0.05 e or more.", "A Bader charge is not an oxidation state: in a salt it's usually smaller, and in an alloy it also counts how the atoms share the space.", "Our own script averages the atoms' charges, and gives any maximum of the density on a bond between two like atoms of a non-metal or metalloid to those atoms.", "Electrons between the atoms, as in an electride, count as an atom's unless the density has a maximum there.", "The values leave out spin–orbit coupling."], "values": {"mean_charges_e": {"La": 1.46, "Zn": 0.04, "Bi": -0.74}, "charges_of_unlike_sites_e": {"Bi1": -0.61, "Bi2": -0.6, "Bi3": -0.88}, "mean_basin_volumes_Å3": {"La": 24.2, "Zn": 18.0, "Bi": 35.7}}, "structure": {"cell": {"a": 6.5, "c": 20.651}, "sites": [["La", "8i", 0.246, 0.246, 0.1263], ["Zn", "2a", 0, 0, 0], ["Zn", "4c", 0, 0.5, 0], ["Bi", "4d", 0, 0.5, 0.25], ["Bi", "4e", 0, 0, 0.251], ["Bi", "8i", 0.2462, 0.2462, 0.4212]], "relaxed_in": "r²SCAN+rVV10", "starting_structure": "a calculated one, made by putting other elements into a structure from the Materials Project or the Crystallography Open Database and relaxing it with the learned potential PET-OMat"}, "ground_state": {"method": "r²SCAN+rVV10", "program": "our DFT code", "energy_above_hull_meV_per_atom": 21, "magnetic_order": "none"}, "run_times": {"this_property": ["Our DFT code, r²SCAN+rVV10 single point with Bader charges (15 atoms, 243 k-points): 46 s on 16 vCPUs (Intel Xeon)."]}}